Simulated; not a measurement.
{"formula": "Sc3Co4As4", "space_group": "Immm", "property": "magnetic ground state among collinear orders", "method": {"name": "r²SCAN", "program": "dft", "known_error": "On metals of V to Ni other than oxides and halides in our tests, it told rightly whether a magnet has a net moment or is an antiferromagnet in 82 of 96, made strong magnets' net moments 14% too large on average, and gave moments to 13 of 22 that have no magnetic order. Its competing phases and elements may have used any of our builds. Put on one zero, their energies agreed within 0.13 meV per atom in nine of ten, but about one magnetic run in fifty ended in another state."}, "notes": ["The moments are spins alone, and a site's is that within a sphere whose radius is about 0.4 of its atom's shortest bond.", "r²SCAN puts the magnetic metals Cr, Fe and Co too low in energy beside many of their compounds, so one that has been made can seem unstable, most of all where that element is among its competing phases.", "Plain r²SCAN's moments in the antiferromagnetic metals that we tested were about right where the measured ones are large, but 1 to 2 μB too high where those are about 2 μB or less. Plain r²SCAN also gives moments, small or large, to many metals that have no magnetic order."], "caution": "Some of these results are doubtful; see the notes after them.", "values": {"magnetic_order": "antiferromagnetic", "kind_of_order_is_decided_in_this_method": true, "net_moment_μB_per_formula_unit": 0.0, "site_moments_μB": {"Co": [0.78, -0.78]}, "list_of_orders": [{"order": "the ground state's order (spins opposed in all of the Co–Co pairs at 2.60 Å, none at 2.76 Å, all at 4.01 Å and none at 4.50 Å)", "energy_meV_per_magnetic_atom": -6.3}, {"order": "spins opposed in all of the Co–Co pairs at 2.60 Å, none at 2.76 Å, all at 4.01 Å and all at 4.50 Å", "energy_meV_per_magnetic_atom": -4.4}, {"order": "parallel spins", "energy_meV_per_magnetic_atom": 0}, {"order": "spins opposed in all of the Co–Co pairs at 2.60 Å, half at 2.76 Å, all at 4.01 Å and none at 4.50 Å", "energy_meV_per_magnetic_atom": 2.6}]}, "structure": {"cell": {"a": 3.834, "b": 6.631, "c": 12.66}, "sites": [["Sc", "2a", 0, 0, 0], ["Sc", "4j", 0.5, 0, 0.3732], ["Co", "8l", 0, 0.3001, 0.3216], ["As", "4h", 0, 0.2107, 0.5], ["As", "4i", 0, 0, 0.2177]], "relaxed_in": "r²SCAN", "starting_structure": "a calculated one, made by putting other elements into a structure from the Materials Project or the Crystallography Open Database and relaxing it with the learned potential PET-OMat"}, "ground_state": {"method": "r²SCAN", "program": "dft", "energy_above_hull_meV_per_atom": 103}, "notes_on_the_results": {"notes": ["By their coarse meshes of k-points, the list's energies can be several meV off.", "Spins are opposed in all of the Co–Co pairs at 2.65 Å and in none at 2.72 Å.", "This is the lowest state found from 19 collinear starts. The list's distances and energies, per Co, are from rougher runs with fewer k-points, on the structure relaxed from parallel spins. With the two compared states relaxed and with the full k-points, this state lies 12.2 meV per Co below parallel spins. The list leaves out further states, from +9.9 up."]}}